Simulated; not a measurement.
{"formula": "Na2Ni(SeO3)2", "space_group": "P-3", "property": "band gap", "method": {"name": "HSE06, without phonons or spin–orbit coupling", "program": "dft", "known_error": "In our tests on 44 magnetic insulators of 3d metals, HSE06 missed the measured gap, mostly an edge of absorption, by 0.7 eV on average, and was usually too wide."}, "notes": ["Whether the gap is direct is judged in the zone of the magnetic cell, which is twice as large as the crystal's primitive cell and folds its bands.", "Excitations within a partly filled d shell can absorb light far below this gap.", "The remaining notes are on the crystal's structure and ground state.", "r²SCAN+U can choose the wrong magnetic order, or give one to a crystal that really has none."], "structure": {"cell": {"a": 5.399, "c": 5.822}, "sites": [["Na", "2d", "1/3", "2/3", 0.4052], ["Ni", "1a", 0, 0, 0], ["Se", "2d", "1/3", "2/3", 0.9101], ["O", "6g", 0.1057, 0.3515, 0.7763]], "relaxed_in": "r²SCAN+U (U = 2.4 eV on Ni)", "starting_structure": "a calculated one from the Alexandria database"}, "values": {"band_gap_eV": 5.1, "gap_type": "indirect", "least_direct_gap_eV": 5.19, "sizes_of_the_largest_moments_within_atomic_spheres_μB": {"Ni": 1.74}}, "ground_state": {"method": "r²SCAN+U", "program": "dft", "energy_above_hull_meV_per_atom": 59, "band_gap_eV": 3.95, "magnetic_order": "antiferromagnetic"}, "run_times": {"this_property": ["HSE06 single point with band energies (22 atoms, 18 k-points, bands at 7 k-points, spin-polarised): 72 s on 16 vCPUs (Intel Xeon)."]}}